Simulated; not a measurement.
{"formula": "RuO2", "space_group": "P4_2/mnm", "property": "relaxed structure and ground state", "method": {"name": "SCAN", "program": "VASP 6.6.1", "in_general": "The crystal is relaxed with density functional theory in VASP, a plane-wave PAW code, using SCAN, a meta-GGA functional, with spin. DFT starts from a learned potential's guess (PET-MAD or PET-OMat) where that lies near the starting structure, and from the starting structure too where the guess goes far. A few collinear magnetic orders are tried wherever a moment survives, and the relaxation keeps the starting symmetry unless such an order lowers it. All this is at 0 K, for perfectly ordered crystals, without zero-point energy, spin–orbit coupling, a Hubbard U or long-range dispersion forces. VASP gives the energies, forces and stresses, and our own optimiser moves the atoms and the cell, with the stress corrected for the finite cutoff.", "caveats": ["The ground state's runs didn't search the filling of the open d or f shell, so a state of lower energy, perhaps with a gap, may have been missed."]}, "structure": {"cell": {"a": 4.497, "c": 3.105}, "sites": [["Ru", "2a", 0, 0, 0], ["O", "4f", 0.3038, 0.3038, 0]], "relaxed_in": "SCAN", "starting_structure": "a measured one from the Crystallography Open Database", "before_relaxation": {"space_group": "P4_2/mnm", "cell": {"a": 4.492, "c": 3.107}, "sites": [["Ru", "2a", 0, 0, 0], ["O", "4f", 0.3058, 0.3058, 0]]}}, "values": {"volume_Å3_per_atom": 10.46, "density_g_per_cm3": 7.04, "formation_energy_eV_per_atom": -1.244, "band_gap_eV": 0.0, "magnetic_order": "antiferromagnetic", "net_spin_moment_μB_per_formula_unit": 0.0, "largest_atomic_spin_moment_μB": 0.79}, "measured": ["Measured at an unlisted temperature: a = 4.492 Å and c = 3.107 Å (Baur and Khan, Acta Crystallographica B, 1971; COD 9007541). The relaxed volume is 0.2% larger. In the measured cell, the relaxed fractional coordinates put every atom within 0.02 Å of its measured place."], "notes_on_the_results": {"notes": ["Relaxed RuO₂: space group P4_2/mnm, 6 atoms in the primitive cell, 10.46 Å³ per atom, 7.04 g/cm³", "Neighbours: Ru has 6 O (2 at 1.93 and 4 at 1.99 Å) [RuO₆ octahedron, angles 78 to 102°]. O has 3 Ru (1 at 1.93 and 2 at 1.99 Å). The shortest Ru–Ru distance is 3.10 Å.", "Formation energy: −1.244 eV per atom, from hcp Ru (space group P6_3/mmc) and O₂ molecules.", "Magnetism: antiferromagnetic, with no net moment. Spins are parallel out to 3.10 Å, and opposed in all of the Ru–Ru pairs at 3.54 Å and in none at 4.50 Å. The spins form alternating (100) layers, 2.2 Å apart. The moments within atomic spheres, whose radii are about 0.4 of each atom's shortest bond and so grow with it, are Ru ±0.79 μB.", "This is the lowest state found from ten collinear starts. On the structure relaxed from parallel spins, rougher runs with fewer k-points give the states these energies in meV per Ru, by the share of Ru–Ru pairs that are opposed: this order (none at 3.10 Å, all at 3.52 Å and none at 4.47 Å), −54; all at 3.10 Å, half at 3.52 Å and half at 4.47 Å (0.6 μB on Ru), −33; half at 3.10 Å, 3/4 at 3.52 Å and 1/4 at 4.47 Å, −29; all at 3.10 Å, half at 3.52 Å and none at 4.47 Å, −28; no moments, 0. With each relaxed and with the full k-points, this state lies 53 meV per Ru below the state without moments. The list leaves out further states, from −23 up.", "Band gap (SCAN): none, so it is a metal. The density of states at the Fermi level, averaged over about 0.1 eV, is 0.34 per eV per atom."]}, "run_times": {"this_calculation": ["VASP, SCAN single point, 12 runs: from 34 s (6 atoms, 192 k-points, light settings) to 5.8 min (12 atoms, 96 k-points, spin-polarised, light settings) on 4 vCPUs, summing to 29 min.", "VASP, SCAN single point, 3 runs (spin-polarised): from 98 s (6 atoms, 1,024 k-points) to 34 min (24 atoms, 256 k-points) on 16 vCPUs (AMD EPYC), summing to 45 min.", "The learned potential PET-OMat, finite-difference Hessian to precondition DFT's relaxation, 6 runs: from 7 s to 14 s (both of those: 6 atoms) on 4 vCPUs (AMD EPYC), summing to 64 s.", "VASP, SCAN relaxation, 2 runs (6 atoms, 300 k-points, 3 steps): 2.1 to 2.3 min each on 4 vCPUs (AMD EPYC).", "VASP, SCAN relaxation (24 atoms, 105 k-points, spin-polarised, 5 steps): 26 min on 32 vCPUs (AMD EPYC).", "VASP, SCAN relaxation, 3 runs (spin-polarised, 3 steps): from 90 s (6 atoms, 300 k-points) to 11 min (12 atoms, 192 k-points) on 16 vCPUs, summing to 16 min.", "VASP, SCAN single point with band energies (6 atoms, 1,024 k-points, bands at 274 k-points, spin-polarised): 4.6 min on 16 vCPUs (AMD EPYC).", "Together these used 33 vCPU-hours."]}}